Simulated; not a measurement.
{"formula": "AgMgAlF6", "space_group": "P-31c", "property": "Seebeck coefficient against doping and temperature", "of": {"carriers": "electrons"}, "method": {"name": "Boltzmann equation at a constant relaxation time, on HSE06's bands with spin–orbit coupling, as our own script fitted them to its levels and r²SCAN's", "program": "The DFT code and BoltzTraP2 26.3.1", "known_error": "In our only tests with gaps over 1 eV in r²SCAN, on three oxides and TiCoSb, whose gaps reach 2.2 eV, it fell short of all 14 measured coefficients, typically by a third. Our checks add no k-points between the lines that a note describes, so a value can occasionally be off by several times what they show, above all where many bands cross near an edge, as in a supercell."}, "notes": ["Each mass is that of one parabolic band with as many electrons and the same conductivity or Seebeck coefficient.", "The values without an axis are for grains of all orientations side by side.", "While one sign of carrier conducts, the coefficient depends on how the relaxation time changes with energy, and not on its length. The second set of values has scattering in proportion to the density of states, which in doped crystals missed measurements by more, nearly always falling short, and sometimes had the wrong sign.", "The highest power factor is sought among the dopings of 10¹⁷ to 10²¹ per cm³ that give the coefficient the carriers' own sign, and leave the Fermi level within 0.5 eV of the gap.", "Doping only moves the Fermi level in the static crystal's bands, which is crude at 10²¹ per cm³. Phonon drag and polarons are left out, and whether the crystal can be so doped or so heated isn't calculated.", "The remaining notes are on the crystal's structure and ground state.", "r²SCAN puts Cu's and Ag's filled d levels too high, so such a compound's gap is typically 1 to 2 eV too narrow, and can close."], "values": {"net_doping_per_cm3": [1e+18, 1e+19, 1e+20, 1e+21], "seebeck_coefficient_microvolt_per_K": {"300 K": [-426, -234, -80, null], "600 K": [-516, -320, -141, null], "900 K": [-569, -372, -185, null]}, "seebeck_coefficient_with_scattering_by_density_of_states_microvolt_per_K": {"300 K": [-382, -193, null, null], "600 K": [-470, -275, -104, null], "900 K": [-522, -325, -143, null]}, "seebeck_coefficient_by_axis_microvolt_per_K": {"a": {"300 K": [-426, -234, -80, null], "600 K": [-516, -320, -141, null], "900 K": [-569, -372, -185, null]}, "c": {"300 K": [null, null, null, null], "600 K": [-516, -320, -141, null], "900 K": [-569, -372, -185, null]}}, "conductivity_over_relaxation_time_1e18_per_ohm_m_s": {"300 K": [0.047, 0.47, 4.6, null], "600 K": [0.046, 0.46, 4.5, null], "900 K": [0.045, 0.45, 4.5, null]}, "conductivity_over_relaxation_time_by_axis_1e18_per_ohm_m_s": {"a": {"300 K": [0.046, 0.46, 4.5, null], "600 K": [0.045, 0.45, 4.4, null], "900 K": [0.044, 0.44, 4.4, null]}, "c": {"300 K": [null, null, 4.7, null], "600 K": [0.048, 0.48, 4.7, null], "900 K": [0.047, 0.47, 4.6, null]}}, "fermi_level_above_the_conduction_band_bottom_eV": {"300 K": [-0.06, 0.0, 0.13, null], "600 K": [-0.18, -0.06, 0.11, null], "900 K": [-0.32, -0.14, 0.08, null]}, "conductivity_mass_in_electron_masses": {"300 K": [0.6, 0.6, 0.61, null], "600 K": [0.61, 0.61, 0.62, null], "900 K": [0.62, 0.62, 0.63, null]}, "seebeck_mass_in_electron_masses": {"300 K": [0.59, 0.59, 0.6, null], "600 K": [0.6, 0.6, 0.6, null], "900 K": [0.6, 0.6, 0.6, null]}, "highest_power_factor_over_relaxation_time_1e10_W_per_m_K2_s": {"300 K": 3.2, "600 K": null, "900 K": 16}, "doping_at_that_power_factor_per_cm3": {"300 K": 4e+19, "600 K": null, "900 K": 2e+20}, "seebeck_coefficient_at_that_power_factor_microvolt_per_K": {"300 K": -132, "600 K": null, "900 K": -132}, "gap_of_these_bands_eV": 5.04}, "structure": {"cell": {"a": 5.102, "c": 10.316}, "sites": [["Ag", "2b", 0, 0, 0], ["Mg", "2c", "1/3", "2/3", 0.25], ["Al", "2d", "2/3", "1/3", 0.25], ["F", "12i", 0.0253, 0.3874, 0.6517]], "relaxed_in": "r²SCAN", "starting_structure": "a calculated one from the Alexandria database"}, "ground_state": {"method": "r²SCAN", "program": "dft", "energy_above_hull_meV_per_atom": 39, "magnetic_order": "none"}, "notes_on_the_results": {"notes": ["The bands are r²SCAN's, corrected by a fit to HSE06's own levels at 38 k-points. Near the edges the fit misses a point that is left out of it by about 1 meV, on average.", "The bands have a gap of 5.04 eV, against a gap of 3.45 eV in r²SCAN with spin–orbit coupling.", "Within 0.3 eV of their bottom, the conduction bands have minima at Γ (one valley).", "The sums count the calculated bands' states within 1.2 eV of the band edges, with BoltzTraP2's limit on the Fermi function's argument (fd._FD_XMAX) set to 60. For the second set, our script finds the mean squared velocity at each energy in bins of 0.005 meV, on up to eight randomly shifted k-meshes.", "BoltzTraP2 interpolated the bands from 175 k-points that symmetry leaves distinct, and misses further points near the edges by about 2 meV. The crystal's lattice planes lie up to 10.3 Å apart, so each k-point near a band edge was put on a line of 16 across the zone, at right angles to those planes. As a check, the sums were repeated with lines of half as many, and with a Fourier series that is smoother from one line to the next, each time with other random shifts. That changes the given tables of Seebeck coefficients and conductivities by 5% or less, with a coefficient's size taken as at least 86 μV/K and at most 500. Any that it changes by over 5%, or doesn't give, is null, as is an axis's coefficient wherever its conductivity is. So is any mass or power factor that rests on one, or itself changes by over 10%, or whose best doping isn't settled.", "A Seebeck coefficient is also null where the Fermi level would lie over 0.5 eV beyond the gap, which wasn't calculated."]}, "run_times": {"this_property": ["r²SCAN+SOC single point with band energies, 4 runs (18 atoms, 48 k-points): from 5 s (bands at 8 k-points) to 27 s (bands at 48 k-points) on 16 vCPUs, summing to 68 s.", "Gaussian-process model of a hybrid's correction to the bands, 3 runs: 1 to 2 s each on 4 vCPUs (AMD EPYC), summing to 5 s.", "HSE06+SOC single point with band energies, 4 runs (18 atoms, 32 k-points, light settings): from 2.0 min (bands at 6 k-points) to 3.5 min (bands at 9 k-points) on 32 vCPUs (Intel Xeon), summing to 12 min.", "r²SCAN+SOC single point with band energies, 2 runs (18 atoms, 48 k-points, bands at 65 k-points): 56 to 65 s each on 16 vCPUs (Intel Xeon).", "BoltzTraP2, band interpolation and Boltzmann transport, 3 runs (18 atoms, 12 bands): from 24 s (91 irreducible k-points) to 26 s (175 irreducible k-points) on 4 vCPUs (Intel Xeon), summing to 75 s.", "BoltzTraP2, band interpolation and search for valleys (18 atoms, 12 bands, 51 irreducible k-points): 2 s on 4 vCPUs (Intel Xeon).", "Together these used 7.1 vCPU-hours."]}}